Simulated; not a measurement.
{"formula": "Y2Hf4Al3C3", "space_group": "C2/c", "property": "electric field gradients and quadrupole couplings", "method": {"name": "r²SCAN", "program": "dft", "known_error": "In our tests on 74 crystals, 83 quadrupole couplings of various elements lay typically 10% from the measured ones, and within 25% four times in five, though small ones can be far off."}, "notes": ["The gradients are for atoms at rest. Vzz is the tensor's principal value of largest size. A coupling is the size of eQVzz/h, for the isotope's tabulated quadrupole moment Q (Stone, IAEA, INDC(NDS)-0833, 2021). A site's number counts its element's sites in the structure's order.", "Spin–orbit coupling is left out, which can move the gradients at and beside Hf. In our tests it moved some heavy elements' by next to nothing, and Bi's in Bi₂Se₃ by over half."], "values": {"sites": {"Y": {"Vzz_1e21_V_per_m2": 5.0, "asymmetry": 0.19}, "Hf1": {"Vzz_1e21_V_per_m2": 5.87, "asymmetry": 0.31, "isotope": "177Hf", "quadrupole_coupling_size_MHz": 478, "highest_NQR_line_MHz": 102}, "Hf2": {"Vzz_1e21_V_per_m2": 5.65, "asymmetry": 0.3, "isotope": "177Hf", "quadrupole_coupling_size_MHz": 461, "highest_NQR_line_MHz": 97.8}, "Al1": {"Vzz_1e21_V_per_m2": -3.88, "asymmetry": 0.24, "Vzz_axis": "at 90° to its shortest bond (to Al)", "isotope": "27Al", "quadrupole_coupling_size_MHz": 13.7, "highest_NQR_line_MHz": 4.08}, "Al2": {"Vzz_1e21_V_per_m2": -3.86, "asymmetry": 0.25, "Vzz_axis": "at 90° to its shortest bond (to Al)", "isotope": "27Al", "quadrupole_coupling_size_MHz": 13.7, "highest_NQR_line_MHz": 4.06}, "C1": {"Vzz_1e21_V_per_m2": 1.31, "asymmetry": 0.27}, "C2": {"Vzz_1e21_V_per_m2": -0.86, "asymmetry": 0.42}}}, "structure": {"cell": {"a": 10.023, "b": 5.793, "c": 14.95, "beta": 103.3}, "sites": [["Y", "8f", 0.0439, 0.0823, 0.8887], ["Hf", "8f", 0.1102, 0.4083, 0.0809], ["Hf", "8f", 0.2268, 0.4197, 0.4192], ["Al", "4e", 0, 0.4285, 0.25], ["Al", "8f", 0.243, 0.1572, 0.2505], ["C", "4c", 0.25, 0.25, 0], ["C", "8f", 0.0867, 0.2602, 0.5001]], "relaxed_in": "r²SCAN", "starting_structure": "a calculated one from the Open Quantum Materials Database"}, "ground_state": {"method": "r²SCAN", "program": "dft", "energy_above_hull_meV_per_atom": 52, "magnetic_order": "none"}, "notes_on_the_results": {"notes": ["By Löwdin's projections, Al1's p orbital along the axis of Vzz holds 1.06 electrons, and the two across it 0.73 each on average; Al2's p orbital along the axis of Vzz holds 1.05 electrons, and the two across it 0.73 each on average. These counts move charge from anions to cations, so they compare only between sites with like neighbours, and to about 0.03 electron. In our tests such counts followed large changes of a gradient, but not always those of about 10%.", "At Y, Hf1, Hf2, C1 and C2, a coarser mesh of k-points may change the gradient by up to a quarter, or by 0.04 × 10²¹ V/m² where it is small."]}, "run_times": {"this_property": ["r²SCAN single point with electric field gradients, 2 runs (24 atoms): 26 s (243 k-points) and 89 s (484 k-points) on 16 vCPUs (Intel Xeon).", "r²SCAN single point (24 atoms, 243 k-points): 62 s on 16 vCPUs (Intel Xeon).", "Together these used 47 vCPU-minutes."]}}